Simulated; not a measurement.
{"formula": "Mg2SnSiAs4", "space_group": "I-4", "property": "lattice thermal conductivity", "of": {"temperature_K": 600}, "method": {"name": "the phonons' Boltzmann equation with three-phonon, four-phonon and isotope scattering, and wave-like tunnelling between branches, on forces from r²SCAN+rVV10", "program": "The DFT code, phono3py 4.13 and FourPhonon 1.3, with our own scripts for the force constants", "known_error": "In our test of r²SCAN near 300 K on 44 crystals that are bonded in three dimensions, it lay typically 13% above single crystals' measured values and 50% above polycrystals', and one in ten was off by a factor of 2."}, "notes": ["Sn and Si are ordered here on sites with like surroundings, over which a real sample may mix them at random. The conductivity is the ordered model's. Scattering by disorder is left out, so the disordered alloy's may be several times lower, above all where it mixes unlike masses.", "The conductivity is a mean over directions, for the perfect lattice as it is at 0 K, whether or not that survives to this temperature.", "The force constants were fitted to the forces in 178 randomly displaced supercells, with Born charges found by perturbation theory with r²SCAN.", "The strongest bonds set the cubic forces' share, which says little of a loosely held atom.", "The carriers' medians are weighted by the heat that each mode carries, and that of the free path needn't be the product of the other two. These medians follow whichever modes still carry the heat, so more scattering can raise them.", "Branches are counted from the lowest at each wavevector.", "The phonons' mesh has 1,210 wavevectors, and a listed mode's share of the heat is that of all its equivalent wavevectors together. The modes nearest Γ also stand for the longer waves that the mesh misses, so their shares, and those of the lowest frequencies, depend on the mesh. The four-phonon rates are sampled at random, so the lifetime and share of a mode that is scattered mostly that way can be far off.", "Tunnelling between branches is in the conductivity, and is left out of the shares of the heat and of the medians.", "The grains' walls are taken to scatter every phonon.", "An element's sites are numbered in the order in which the structure lists them.", "Wavevectors q are in the reciprocal axes of the conventional cell.", "The values leave out spin–orbit coupling.", "The remaining notes are on the crystal's structure and ground state.", "The gap in r²SCAN+rVV10 is typically 20 to 30% too narrow, by our tests."], "structure": {"cell": {"a": 5.979, "c": 11.294}, "sites": [["Mg", "2a", 0, 0, 0], ["Mg", "2c", 0, 0.5, 0.25], ["Sn", "2b", 0, 0, 0.5], ["Si", "2d", 0, 0.5, 0.75], ["As", "8g", 0.2297, 0.268, 0.8665]], "relaxed_in": "r²SCAN+rVV10", "starting_structure": "a calculated one from the Open Quantum Materials Database"}, "values": {"conductivity_W_per_m_K": 6.0, "conductivity_by_axis_W_per_m_K": {"a": 6.0, "b": 6.0, "c": 6.0}, "isotopically_pure_conductivity_W_per_m_K": 6.0, "conductivity_in_100_nm_grains_W_per_m_K": 3.0, "frequency_below_which_heat_is_carried_in_100_nm_grains_cm-1": {"50%": 52, "90%": 126}, "percent_of_heat_by_the_lowest_three_branches_in_100_nm_grains": 67, "lattice_thermal_diffusivity_mm2_per_s": 3.7, "isochoric_heat_capacity_MJ_per_m3_K": 1.6, "heat_carriers": {"median_free_path_nm": 110, "median_speed_km_per_s": 2.4, "median_lifetime_ps": 37, "percent_of_heat_capacity_that_carries_half_the_heat": 0.62}, "frequency_below_which_heat_is_carried_cm-1": {"50%": 38, "90%": 98}, "percent_of_heat_by_frequency_cm-1": {"0 to 20": 17, "20 to 40": 35, "40 to 60": 26, "60 to 80": 6, "80 to 100": 5, "100 to 120": 4, "120 to 140": 2, "over 140": 4}, "percent_of_heat_by_branch": {"1": 31, "2": 31, "3": 21, "4": 2, "5": 2, "6": 3, "7 to 24": 11}, "modes_that_carry_the_most_heat": [{"branch": 2, "at": "q = (1/11, 0, 0)", "equivalent_wavevectors": 4, "frequency_cm-1": 16, "speed_km_per_s": 3.0, "lifetime_ps": 270, "percent_of_heat": 4.8}, {"branch": 3, "at": "q = (1/11, 0, 0)", "equivalent_wavevectors": 4, "frequency_cm-1": 24, "speed_km_per_s": 4.6, "lifetime_ps": 110, "percent_of_heat": 4.7}, {"branch": 1, "at": "q = (1/11, 0, 0)", "equivalent_wavevectors": 4, "frequency_cm-1": 14, "speed_km_per_s": 2.6, "lifetime_ps": 280, "percent_of_heat": 3.9}, {"branch": 3, "at": "q = (1/11, 0, 1/5)", "equivalent_wavevectors": 8, "frequency_cm-1": 38, "speed_km_per_s": 4.7, "lifetime_ps": 43, "percent_of_heat": 3.6}, {"branch": 2, "at": "q = (1/11, 0, 1/5)", "equivalent_wavevectors": 8, "frequency_cm-1": 24, "speed_km_per_s": 2.9, "lifetime_ps": 84, "percent_of_heat": 2.7}, {"branch": 1, "at": "q = (1/11, 0, 1/5)", "equivalent_wavevectors": 8, "frequency_cm-1": 15, "speed_km_per_s": 2.0, "lifetime_ps": 150, "percent_of_heat": 2.3}, {"branch": 3, "at": "q = (1/11, 1/11, 1/5)", "equivalent_wavevectors": 8, "frequency_cm-1": 48, "speed_km_per_s": 4.7, "lifetime_ps": 30, "percent_of_heat": 2.2}, {"branch": 2, "at": "q = (1/11, 1/11, 1/5)", "equivalent_wavevectors": 8, "frequency_cm-1": 23, "speed_km_per_s": 2.4, "lifetime_ps": 98, "percent_of_heat": 1.9}], "heat_capacity_weighted_anharmonic_linewidth_percent_of_frequency": 1.7, "cubic_forces_at_classical_thermal_displacements_percent_of_harmonic": 25, "four_phonon_percent_of_heat_carrying_phonons_scattering": 18, "tunnelling_percent_of_conductivity": 2}, "ground_state": {"method": "r²SCAN+rVV10", "program": "dft", "energy_above_hull_meV_per_atom": 3, "magnetic_order": "none"}, "notes_on_the_results": {"notes": ["The conductivity would be 23% higher without four-phonon scattering, and unchanged in the relaxation-time approximation.", "Our own correction for the longest sound waves, which phono3py's mesh samples poorly, gives 14% of the conductivity.", "Tunnelling isn't calculated again for the mean values without four-phonon scattering, with one isotope of each element and in grains, but is held at 0.10 W/(m K).", "By the fitted force constants, the lowest optical mode at Γ is 73 cm⁻¹, moving the atoms mostly perpendicular to c, with 66% of its kinetic energy on As, 16% on Mg (12% on Mg2) and 16% on Sn; and the lowest mode of the waves that double the cell, at q = (1/2, 1/2, 0), is 52 cm⁻¹, moving the atoms mostly perpendicular to c, with 49% of its kinetic energy on As and 42% on Sn.", "A separate calculation of its harmonic spectrum, by frozen waves, found no imaginary mode at its own wavevectors."]}, "run_times": {"this_property": ["Drawing of randomly displaced supercells: 2 s on 4 vCPUs (AMD EPYC).", "r²SCAN+rVV10 single point, 144 runs: from 7 s (32 atoms, 9 k-points) to 36 s (40 atoms, 2×2×2 k-mesh) on 16 vCPUs, summing to 28 min.", "r²SCAN+rVV10 single point, 38 runs (24 atoms): from 13 s (9 k-points) to 25 s (12 k-points) on 4 vCPUs (AMD EPYC), summing to 12 min.", "r²SCAN DFPT permittivity and Born charges with their ground state (8 atoms, 75 k-points, 7×7×7 k-mesh for the density and further k-points of its own for the field's response): 33 s on 16 vCPUs (AMD EPYC).", "phono3py and FourPhonon, phonon Boltzmann transport with three-phonon scattering and randomly sampled four-phonon processes, after a fit of force constants to given forces (8 atoms, 1,210 three-phonon q-points): 2.0 min on 16 vCPUs (AMD EPYC).", "Together these used 8.8 vCPU-hours."]}}